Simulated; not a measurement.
{"formula": "RuIrO4", "space_group": "I4_1md", "property": "shifts of the vibrations at Γ with pressure", "method": {"name": "harmonic modes at Γ, from force constants by displacements in r²SCAN, in cells with 2% less and more volume, with the shape and atoms relaxed, in the same magnetic order", "program": "The DFT code, with our own scripts for the modes and their slopes", "known_error": "In our only test on a metal, Sb, the slope was nearly twice the measured one, while in 14 insulators without moments, half of 62 measured slopes, all under 10 cm⁻¹ per GPa, were met within 0.4."}, "notes": ["A Grüneisen parameter is −d ln ν/d ln V, and a slope is that times the frequency over the bulk modulus, both at zero pressure and 0 K.", "In our tests on 20 non-magnetic metals in r²SCAN, 1.5 times the k-points along each axis changed the highest line's Grüneisen parameter by 3% or less in 18, and by 10 and 14% in the other two.", "In our tests, two codes' Grüneisen parameters differed by up to 0.15 for lines above 170 cm⁻¹, and mostly by up to 0.4 for those from 90 to 150, and none under 90 was compared.", "The k-points can move a metal's low modes far: in our tests a denser mesh raised one by half in one metal, and made a large imaginary one real in another.", "The values leave out spin–orbit coupling.", "The remaining notes are on the crystal's structure and ground state.", "Without a U, r²SCAN can turn an insulating oxide or halide with moments into a metal.", "The magnetic orders were compared without spin–orbit coupling, which is strong on Ru, and can change which is lowest.", "r²SCAN can give a metal moments that are too large, or that the real one lacks, and can choose the wrong order."], "caution": "Some of these results are doubtful; see the notes after them.", "structure": {"cell": {"a": 6.344, "c": 6.286}, "sites": [["Ru", "4a", 0, 0, 0], ["Ir", "4a", 0, 0, 0.4986], ["O", "8b", 0, 0.1926, 0.7502], ["O", "8b", 0, 0.1926, 0.2484]], "relaxed_in": "r²SCAN", "starting_structure": "a calculated one from the Open Quantum Materials Database"}, "values": {"highest_mode_slope_cm-1_per_GPa": 5.3, "highest_mode_gruneisen_parameter": 2.0, "least_gruneisen_parameter_of_modes_from_50_cm-1": -2.8, "modes": [{"frequency_cm-1": 185, "symmetry": "B2", "allowed_in": "Raman", "gruneisen_parameter": -2.8, "slope_cm-1_per_GPa": -1.9, "kinetic_energy_and_motion": "O 100%"}, {"frequency_cm-1": 186, "symmetry": "B1", "allowed_in": "Raman", "gruneisen_parameter": 1.21, "slope_cm-1_per_GPa": 0.8, "kinetic_energy_and_motion": "Ir 69%, Ru 27%"}, {"frequency_cm-1": 188, "symmetry": "E", "allowed_in": "Raman and infrared", "gruneisen_parameter": 0.75, "slope_cm-1_per_GPa": 0.5, "kinetic_energy_and_motion": "Ir 73%"}, {"frequency_cm-1": 200, "symmetry": "E", "allowed_in": "Raman and infrared", "gruneisen_parameter": 0.89, "slope_cm-1_per_GPa": 0.6, "kinetic_energy_and_motion": "Ru 52%, Ir 36%"}, {"frequency_cm-1": 272, "symmetry": "E", "allowed_in": "Raman and infrared", "gruneisen_parameter": 1.48, "slope_cm-1_per_GPa": 1.4, "kinetic_energy_and_motion": "Ru 72%, Ir 21%"}, {"frequency_cm-1": 323, "symmetry": "A1", "allowed_in": "Raman and infrared", "gruneisen_parameter": 1.12, "slope_cm-1_per_GPa": 1.3, "kinetic_energy_and_motion": "Ru 59%, Ir 37%"}, {"frequency_cm-1": 326, "symmetry": "B1", "allowed_in": "Raman", "gruneisen_parameter": 1.15, "slope_cm-1_per_GPa": 1.4, "kinetic_energy_and_motion": "Ru 69%, Ir 28%"}, {"frequency_cm-1": 344, "symmetry": "E", "allowed_in": "Raman and infrared", "gruneisen_parameter": 0.88, "slope_cm-1_per_GPa": 1.1, "kinetic_energy_and_motion": "O 78%, Ru 16%"}, {"frequency_cm-1": 358, "symmetry": "B2", "allowed_in": "Raman", "gruneisen_parameter": 0.26, "slope_cm-1_per_GPa": 0.3, "kinetic_energy_and_motion": "O 100%"}, {"frequency_cm-1": 358, "symmetry": "A2", "allowed_in": "neither Raman nor infrared", "gruneisen_parameter": 0.27, "slope_cm-1_per_GPa": 0.3, "kinetic_energy_and_motion": "O 100%"}, {"frequency_cm-1": 403, "symmetry": "A2", "allowed_in": "neither Raman nor infrared", "gruneisen_parameter": 0.31, "slope_cm-1_per_GPa": 0.5, "kinetic_energy_and_motion": "O 100%"}, {"frequency_cm-1": 423, "symmetry": "E", "allowed_in": "Raman and infrared", "gruneisen_parameter": 0.59, "slope_cm-1_per_GPa": 0.9, "kinetic_energy_and_motion": "O 88%"}, {"frequency_cm-1": 548, "symmetry": "E", "allowed_in": "Raman and infrared", "gruneisen_parameter": 1.54, "slope_cm-1_per_GPa": 3.1, "kinetic_energy_and_motion": "O 100%; stretches Ru–O and Ir–O"}, {"frequency_cm-1": 560, "symmetry": "E", "allowed_in": "Raman and infrared", "gruneisen_parameter": 1.43, "slope_cm-1_per_GPa": 2.9, "kinetic_energy_and_motion": "O 99%; stretches Ru–O and Ir–O"}, {"frequency_cm-1": 592, "symmetry": "A1", "allowed_in": "Raman and infrared", "gruneisen_parameter": 1.5, "slope_cm-1_per_GPa": 3.2, "kinetic_energy_and_motion": "O 93%; stretches Ru–O"}, {"frequency_cm-1": 605, "symmetry": "B1", "allowed_in": "Raman", "gruneisen_parameter": 1.4, "slope_cm-1_per_GPa": 3.1, "kinetic_energy_and_motion": "O 98%; stretches Ir–O and Ru–O"}, {"frequency_cm-1": 633, "symmetry": "E", "allowed_in": "Raman and infrared", "gruneisen_parameter": 2.3, "slope_cm-1_per_GPa": 5.3, "kinetic_energy_and_motion": "O 95%; stretches Ru–O"}, {"frequency_cm-1": 651, "symmetry": "A1", "allowed_in": "Raman and infrared", "gruneisen_parameter": 1.4, "slope_cm-1_per_GPa": 3.3, "kinetic_energy_and_motion": "O 86%; stretches Ru–O and Ir–O"}, {"frequency_cm-1": 673, "symmetry": "B1", "allowed_in": "Raman", "gruneisen_parameter": 1.45, "slope_cm-1_per_GPa": 3.5, "kinetic_energy_and_motion": "O 96%; stretches Ru–O"}, {"frequency_cm-1": 696, "symmetry": "A1", "allowed_in": "Raman and infrared", "gruneisen_parameter": 2.1, "slope_cm-1_per_GPa": 5.3, "kinetic_energy_and_motion": "O 100%; stretches Ru–O and Ir–O"}, {"frequency_cm-1": 705, "symmetry": "E", "allowed_in": "Raman and infrared", "gruneisen_parameter": 2.07, "slope_cm-1_per_GPa": 5.3, "kinetic_energy_and_motion": "O 92%; stretches Ir–O"}, {"frequency_cm-1": 719, "symmetry": "B1", "allowed_in": "Raman", "gruneisen_parameter": 1.81, "slope_cm-1_per_GPa": 4.7, "kinetic_energy_and_motion": "O 100%; stretches Ru–O and Ir–O"}, {"frequency_cm-1": 735, "symmetry": "B1", "allowed_in": "Raman", "gruneisen_parameter": 2.0, "slope_cm-1_per_GPa": 5.3, "kinetic_energy_and_motion": "O 100%; stretches Ir–O"}, {"frequency_cm-1": 737, "symmetry": "A1", "allowed_in": "Raman and infrared", "gruneisen_parameter": 2.0, "slope_cm-1_per_GPa": 5.3, "kinetic_energy_and_motion": "O 100%; stretches Ir–O"}], "bulk_modulus_GPa": 277, "percent_change_of_axes_for_1_percent_of_volume": {"a": 0.4, "c": 0.19}}, "ground_state": {"method": "r²SCAN", "program": "dft", "energy_above_hull_meV_per_atom": 0, "magnetic_order": "antiferromagnetic"}, "notes_on_the_results": {"notes": ["If it's really a metal, free electrons largely hide the infrared lines.", "A separate calculation of its harmonic spectrum, by frozen waves, found no imaginary mode at its own wavevectors.", "The remaining notes are on the crystal's structure and ground state.", "Spin–orbit coupling takes the ground state's density of states at the Fermi level from 0.23 to 0.28 per eV per atom."]}, "run_times": {"this_property": ["r²SCAN relaxation in a fixed cell, 5 runs (12 atoms, 9×9×9 k-mesh, spin-polarised): from 28 s (2 steps) to 55 s (4 steps) on 16 vCPUs (AMD EPYC), summing to 3.6 min.", "r²SCAN finite-difference Γ-point phonons with their ground state, 3 runs (12 atoms, 9×9×9 k-mesh, spin-polarised): 19 to 21 min each on 16 vCPUs (AMD EPYC), summing to 60 min.", "Together these used 17 vCPU-hours."]}}